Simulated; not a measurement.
{"material": "amorphous SiO₂/largely crystalline HfO₂ with an oxide layer of 50% Dy and 50% Ta", "family": "dipole layers between amorphous silica and largely crystalline hafnia", "design": {"dopant": "Ta", "codopant": "Dy", "share": 50}, "added_cations_1e14_per_cm2": {"Dy": 3.63, "Ta": 3.63}, "method": "Learned potentials made this structure. NEP89 quenched the two films, and PET-MAD relaxed them, and then, with every mass set to 25 u, melted the middle of the stack at 5000 K, held it at 3200 K for 4.5 ps, cooled it to 1400 K in 9 ps and then to 100 K, and relaxed it. r²SCAN in our DFT code at 500 eV (PAW, Γ point, dipole correction) then relaxed it for up to 12 steps, towards 0.12 eV/Å. Atoms tagged 0 stayed where the potentials put them, and those tagged 2 moved as one body. The undoped stacks' and crystalline oxides' values were calculated beforehand in our DFT code, with the same PAW files. A threshold shift is the vacuum step of a blank, which is the same stack with a layer of HfO₂, less this stack's. The learned potential is poor for open 4f shells, so it melted Y in place of Dy, and only the DFT relaxation tells the two apart. There Dy is trivalent, with its 4f electrons held in the core, so their levels are left out of the gap.", "check_against_measurements": "This method missed its check: for six elements, differences between mean shifts were 0.32 V off, where 0.25 was allowed and predicting no change gives 0.44. That supports a large change's direction, and not its size. The other quantities are unchecked. Measured with Dy alone, in other stacks: about −0.25 V from a 1 nm cap, of which an unknown share reached the interface (Van Elshocht et al., Journal of Vacuum Science and Technology B 27, 209, 2009).", "limits": "There is no silicon channel, gate metal or fixed charge, and the layer was put at the interface by hand. The potentials have no explicit long-range electrostatics. PET-MAD's energies favour large dipoles more than r²SCAN's do, so it probably exaggerates differences between layers. The slab's free faces can set its gap. The melt's height is fixed by an assumed volume for each oxide, which the added thickness mostly repeats.", "note": "This is one small glass. Its step scatters from glass to glass by 0.6 to 1.2 V, depending on the layer, so only the mean of many is a prediction. A state's shares are as our DFT code divides it among the atoms, and another division would give other shares.", "caution": "Some of these results are doubtful; see the notes after them.", "zero_of_the_shifts": "The blank only adds HfO₂ to HfO₂, which should shift nothing, yet its vacuum step lies 0.26 ± 0.05 V from that of the stack with no layer, for an unknown cause. So the zero of these shifts is unsure by about that much, and those from the blank were mostly more negative than the measured ones. This layer's mean shift is negative from the blank and positive from the stack with no layer, so the calculation doesn't show which way it moves a threshold.", "threshold_shift_of_all_cells_V": {"mean": -0.116, "standard_error": 0.074, "cells": 128, "mean_from_the_stack_with_no_layer": 0.149}, "r2SCAN": {"vacuum_step_hafnia_less_silica_eV": -0.697, "slab_gap_eV": 3.475, "highest_filled_state_shares": {"O": 0.95, "Si": 0.0, "Hf": 0.05, "Dy": 0.0, "Ta": 0.0}, "lowest_empty_state_shares": {"O": 0.34, "Si": 0.02, "Hf": 0.03, "Dy": 0.01, "Ta": 0.6}, "threshold_shift_V": -0.98, "largest_force_left_eV_per_angstrom": 0.095, "dopants": {"Dy": {"effective_coordination_number": 5.11, "oxygen_bond_angstrom": 2.271, "share_of_its_oxygens_on_Si": 0.53, "share_of_its_oxygens_on_Hf": 0.53}, "Ta": {"effective_coordination_number": 5.01, "oxygen_bond_angstrom": 1.936, "share_of_its_oxygens_on_Si": 0.42, "share_of_its_oxygens_on_Hf": 0.47}}, "Si_O_Si_bridges": 40, "oxygens_on_one_Si": 16, "O_O_bonds": 0}, "structure_from_the_learned_potentials": {"cell_angstrom": [10.5, 10.5, 30.0], "elements": "O O O O Si O O Si Si Si O O Si O O O O Si Si O O O O O Si Si O Si O O O O O Si Si Si O Si Si Si Si O O O O O O Si O O O O O O O O O O Si Si Si O O Si O O Si O O O Si O O O Hf O O Hf O O O Hf O O Hf O Hf Hf O O O O Hf Hf Hf O O O Hf Hf O O O O O O O Hf Hf Hf Hf O O Hf Hf O O O O Hf O O Hf Hf O Hf O Hf O O O Hf O O O O O O Hf O O O O O O O Dy Dy O O O Ta O O O O O O O O Dy O O Ta Dy O Ta Ta", "tags": "010010111110011101101110100110101000000001110010011010100001000001101110212112121222212221121112211222222211111112221111121121121212121222221211111111111111111111111111", "positions_angstrom": [[6.782, 2.084, 7.713], [8.764, 3.974, 14.242], [2.41, 1.189, 8.511], [6.141, 0.869, 5.474], [0.586, 6.613, 11.984], [6.708, 7.78, 6.742], [1.432, 4.662, 14.916], [10.37, 0.994, 11.709], [9.389, 6.292, 9.357], [5.919, 8.057, 12.591], [1.687, 3.609, 12.286], [4.824, 8.987, 5.595], [7.979, 6.825, 7.16], [5.951, 1.068, 12.583], [5.289, 5.827, 10.007], [10.274, 6.915, 10.577], [10.348, 5.186, 8.395], [2.44, 0.433, 9.977], [6.701, 5.577, 10.823], [9.706, 1.882, 8.116], [1.281, 1.054, 10.942], [6.893, 8.546, 13.78], [8.122, 5.514, 10.01], [5.014, 4.557, 7.911], [5.31, 0.318, 11.332], [10.426, 5.354, 6.78], [1.465, 5.712, 6.328], [4.676, 5.827, 13.963], [2.132, 9.386, 9.558], [2.702, 5.34, 8.606], [6.864, 6.877, 11.861], [10.083, 3.88, 6.224], [7.382, 1.872, 14.931], [9.359, 0.531, 8.95], [7.016, 2.098, 6.101], [4.957, 0.007, 6.202], [5.346, 5.989, 5.652], [6.513, 0.741, 8.57], [1.21, 9.049, 8.234], [5.143, 7.518, 6.262], [9.977, 2.309, 6.57], [6.701, 4.192, 11.62], [10.216, 10.301, 12.762], [4.498, 1.211, 14.898], [9.336, 6.486, 6.285], [7.905, 10.429, 8.589], [3.762, 0.543, 10.886], [2.366, 6.455, 7.479], [0.948, 1.643, 6.235], [5.512, 9.201, 11.518], [6.121, 1.02, 10.089], [7.331, 5.355, 7.349], [6.973, 3.82, 16.408], [8.602, 1.874, 5.761], [3.573, 3.984, 10.462], [1.222, 7.476, 8.024], [6.362, 3.542, 5.7], [3.753, 7.246, 7.125], [2.174, 0.802, 6.915], [2.737, 4.65, 15.907], [5.979, 4.816, 6.63], [10.334, 9.829, 8.509], [5.356, 10.391, 7.799], [4.13, 4.898, 9.227], [1.809, 9.721, 6.886], [0.7, 7.865, 13.007], [2.852, 4.628, 11.778], [3.577, 0.885, 6.094], [9.249, 0.866, 10.534], [3.478, 3.174, 16.032], [8.214, 3.149, 15.547], [8.545, 7.534, 8.48], [7.707, 5.541, 22.7], [8.227, 1.359, 18.546], [2.455, 6.66, 22.996], [2.186, 1.353, 20.872], [8.14, 7.104, 18.579], [9.457, 1.408, 22.998], [9.338, 6.596, 20.96], [7.704, 8.067, 22.508], [9.835, 2.352, 12.485], [4.205, 4.076, 24.096], [4.197, 2.82, 22.513], [5.955, 8.033, 24.459], [2.454, 1.411, 22.998], [0.596, 5.002, 19.672], [5.957, 6.659, 22.991], [4.204, 9.326, 24.094], [2.458, 5.226, 24.526], [2.62, 0.266, 16.872], [9.75, 5.791, 16.454], [0.702, 8.066, 22.51], [4.085, 1.932, 20.211], [7.767, 7.905, 20.394], [0.46, 10.359, 20.535], [5.958, 5.225, 24.52], [0.703, 2.817, 22.515], [3.658, 7.856, 18.559], [2.035, 9.055, 17.942], [5.956, 1.409, 22.996], [9.456, 2.781, 24.468], [2.453, 8.033, 24.466], [5.955, 10.473, 24.523], [2.456, 10.475, 24.524], [4.205, 0.294, 22.704], [7.705, 2.817, 22.512], [9.973, 1.576, 20.822], [9.753, 0.952, 17.424], [6.465, 0.649, 18.955], [0.664, 7.124, 20.35], [4.367, 8.6, 20.291], [5.854, 7.102, 20.808], [6.416, 9.321, 19.778], [0.705, 9.322, 24.095], [7.706, 9.321, 24.093], [9.456, 10.472, 24.525], [5.945, 1.539, 20.801], [5.606, 5.406, 18.333], [3.79, 5.765, 15.355], [10.439, 4.461, 17.784], [2.942, 3.603, 19.956], [7.706, 0.292, 22.706], [5.439, 2.257, 16.38], [9.537, 7.76, 16.945], [9.454, 8.03, 24.462], [0.947, 3.068, 20.374], [4.162, 10.486, 19.561], [7.707, 4.075, 24.093], [6.164, 0.456, 16.892], [9.454, 5.224, 24.522], [9.264, 8.215, 14.882], [0.706, 4.074, 24.099], [1.968, 8.989, 20.154], [5.954, 2.784, 24.464], [0.594, 10.43, 18.511], [0.706, 0.29, 22.705], [0.707, 5.539, 22.706], [2.454, 2.784, 24.47], [9.457, 6.658, 22.993], [4.197, 8.069, 22.51], [9.874, 0.248, 15.362], [4.204, 5.543, 22.705], [8.649, 9.583, 17.228], [2.135, 5.044, 17.366], [6.182, 5.386, 14.208], [0.469, 2.578, 18.477], [7.465, 2.551, 12.587], [3.526, 5.528, 19.07], [7.437, 6.835, 16.203], [0.926, 8.626, 16.204], [2.05, 6.029, 11.544], [0.324, 9.309, 14.33], [0.567, 7.549, 18.408], [2.125, 10.102, 14.244], [2.564, 6.573, 20.838], [1.235, 2.189, 14.547], [9.513, 9.072, 20.446], [9.527, 2.858, 16.436], [8.562, 4.472, 18.494], [4.622, 7.308, 13.245], [8.086, 6.373, 14.138], [5.064, 2.249, 18.377], [3.933, 4.781, 12.951], [0.398, 3.685, 13.642], [7.588, 9.995, 15.328], [10.241, 5.462, 12.825], [7.293, 5.578, 17.65], [2.682, 1.091, 15.22]]}, "structure_after_r2SCAN": {"cell_angstrom": [10.5, 10.5, 30.0], "elements": "O O O O Si O O Si Si Si O O Si O O O O Si Si O O O O O Si Si O Si O O O O O Si Si Si O Si Si Si Si O O O O O O Si O O O O O O O O O O Si Si Si O O Si O O Si O O O Si O O O Hf O O Hf O O O Hf O O Hf O Hf Hf O O O O Hf Hf Hf O O O Hf Hf O O O O O O O Hf Hf Hf Hf O O Hf Hf O O O O Hf O O Hf Hf O Hf O Hf O O O Hf O O O O O O Hf O O O O O O O Dy Dy O O O Ta O O O O O O O O Dy O O Ta Dy O Ta Ta", "tags": "010010111110011101101110100110101000000001110010011010100001000001101110212112121222212221121112211222222211111112221111121121121212121222221211111111111111111111111111", "positions_angstrom": [[6.782, 2.084, 7.713], [8.712, 3.904, 14.074], [2.41, 1.189, 8.511], [6.141, 0.869, 5.474], [0.606, 6.55, 11.921], [6.708, 7.78, 6.742], [1.458, 4.648, 14.726], [10.34, 0.903, 11.682], [9.392, 6.284, 9.343], [5.887, 7.932, 12.476], [1.601, 3.513, 12.154], [4.824, 8.987, 5.595], [7.979, 6.825, 7.16], [6.006, 0.882, 12.559], [5.273, 5.832, 9.992], [10.283, 6.915, 10.541], [10.348, 5.186, 8.395], [2.445, 0.407, 9.971], [6.705, 5.494, 10.745], [9.706, 1.882, 8.116], [1.254, 0.975, 10.922], [6.818, 8.426, 13.685], [8.135, 5.468, 9.953], [5.014, 4.557, 7.911], [5.312, 0.206, 11.297], [10.426, 5.354, 6.78], [1.465, 5.712, 6.328], [4.68, 5.666, 13.828], [2.155, 9.364, 9.535], [2.702, 5.34, 8.606], [6.891, 6.776, 11.789], [10.083, 3.88, 6.224], [7.356, 1.787, 14.758], [9.359, 0.531, 8.95], [7.016, 2.098, 6.101], [4.957, 0.007, 6.202], [5.346, 5.989, 5.652], [6.513, 0.741, 8.57], [1.21, 9.049, 8.234], [5.143, 7.518, 6.262], [9.977, 2.309, 6.57], [6.66, 4.055, 11.426], [10.109, 10.15, 12.633], [4.457, 1.095, 14.718], [9.336, 6.486, 6.285], [7.905, 10.429, 8.589], [3.764, 0.506, 10.884], [2.366, 6.455, 7.479], [0.948, 1.643, 6.235], [5.484, 9.078, 11.397], [6.112, 1.0, 10.09], [7.331, 5.355, 7.349], [6.936, 3.72, 16.245], [8.602, 1.874, 5.761], [3.572, 3.913, 10.396], [1.222, 7.476, 8.024], [6.362, 3.542, 5.7], [3.753, 7.246, 7.125], [2.174, 0.802, 6.915], [2.742, 4.559, 15.738], [5.979, 4.816, 6.63], [10.334, 9.829, 8.509], [5.356, 10.391, 7.799], [4.13, 4.898, 9.227], [1.809, 9.721, 6.886], [0.773, 7.793, 12.933], [2.8, 4.508, 11.706], [3.577, 0.885, 6.094], [9.203, 0.887, 10.514], [3.454, 3.074, 15.842], [8.167, 3.07, 15.372], [8.545, 7.534, 8.48], [7.657, 5.384, 22.474], [8.165, 1.259, 18.313], [2.405, 6.503, 22.77], [2.13, 1.2, 20.644], [8.11, 6.996, 18.369], [9.407, 1.251, 22.771], [9.288, 6.445, 20.733], [7.655, 7.91, 22.281], [9.817, 2.244, 12.466], [4.155, 3.919, 23.87], [4.147, 2.662, 22.287], [5.905, 7.875, 24.233], [2.405, 1.254, 22.772], [0.567, 4.872, 19.463], [5.907, 6.501, 22.765], [4.154, 9.168, 23.868], [2.408, 5.069, 24.3], [2.584, 0.188, 16.704], [9.708, 5.688, 16.238], [0.652, 7.909, 22.284], [4.027, 1.761, 19.962], [7.727, 7.764, 20.184], [0.415, 10.217, 20.328], [5.908, 5.067, 24.294], [0.653, 2.66, 22.289], [3.622, 7.702, 18.363], [2.038, 8.963, 17.786], [5.906, 1.252, 22.77], [9.406, 2.624, 24.242], [2.403, 7.876, 24.24], [5.905, 10.316, 24.297], [2.406, 10.318, 24.298], [4.155, 0.137, 22.478], [7.655, 2.659, 22.286], [9.92, 1.422, 20.593], [9.723, 0.854, 17.239], [6.426, 0.499, 18.728], [0.61, 6.991, 20.134], [4.34, 8.44, 20.084], [5.808, 6.948, 20.588], [6.367, 9.179, 19.57], [0.655, 9.165, 23.869], [7.656, 9.164, 23.867], [9.406, 10.314, 24.298], [5.876, 1.353, 20.57], [5.566, 5.27, 18.175], [3.845, 5.65, 15.246], [10.398, 4.354, 17.577], [2.891, 3.446, 19.734], [7.656, 0.135, 22.48], [5.42, 2.124, 16.173], [9.499, 7.662, 16.78], [9.405, 7.873, 24.236], [0.906, 2.937, 20.162], [4.082, 10.315, 19.292], [7.657, 3.918, 23.866], [6.126, 0.313, 16.67], [9.404, 5.067, 24.296], [9.221, 8.129, 14.725], [0.656, 3.916, 23.873], [1.929, 8.852, 19.957], [5.904, 2.627, 24.238], [0.554, 10.305, 18.313], [0.656, 0.133, 22.479], [0.658, 5.382, 22.48], [2.404, 2.626, 24.243], [9.407, 6.501, 22.767], [4.147, 7.912, 22.284], [9.836, 0.168, 15.211], [4.154, 5.386, 22.479], [8.602, 9.464, 17.048], [2.111, 4.92, 17.188], [6.183, 5.201, 14.007], [0.427, 2.458, 18.263], [7.462, 2.423, 12.405], [3.481, 5.39, 18.892], [7.369, 6.688, 16.018], [0.914, 8.548, 16.028], [2.052, 5.937, 11.471], [0.317, 9.214, 14.22], [0.546, 7.44, 18.199], [2.058, 10.098, 14.057], [2.525, 6.444, 20.624], [1.177, 2.169, 14.488], [9.477, 8.914, 20.23], [9.486, 2.776, 16.244], [8.543, 4.382, 18.313], [4.598, 7.129, 13.075], [8.077, 6.268, 13.999], [5.03, 2.101, 18.153], [3.869, 4.598, 12.895], [0.346, 3.635, 13.552], [7.561, 9.91, 15.134], [10.218, 5.421, 12.732], [7.239, 5.456, 17.473], [2.646, 1.047, 15.08]]}, "notes_on_the_results": {"known_limit": "Where our DFT code holds a lanthanide's 4f shell in the core, it uses pslibrary's PAW files with an added f projector. That projector was set by agreement with VASP, so a repeat in VASP isn't wholly independent. "}, "run_times": ["melt and quench of 2 cells with the learned potential PET-MAD, 64 runs (168 atoms): 2,017 to 6,355 s each on 4 vCPUs (AMD EPYC, Intel Xeon).", "r²SCAN relaxation in our DFT code, 128 runs (168 atoms): 111 to 1,017 s each on 16 vCPUs (AMD EPYC, Intel Xeon).", "HSE06 single point in our DFT code, 4 runs (168 atoms): 610 to 1,222 s each on 16 vCPUs (AMD EPYC, Intel Xeon)."]}